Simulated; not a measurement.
{"step": "Mo((CH3)3CN)2(N(CH3)2)2* → Mo(CH3C(CH2)(CH3)N)((CH3)3CN)(N(CH3)2)2* + H*", "covered_by": "Al*, 9 in the cell, or 5.4 a nm²", "face": "Mo(321)", "about": "Part of a network of reactions for the thermal atomic layer deposition of Mo on itself. The slab was cut from the crystal at rev-vdW-DF2's lattice (a = 3.149 Å), and is 8.2 Å thick, with its lowest 45% of atoms held. It has narrow (110) terraces, between close-packed steps. In rev-vdW-DF2's tests of this slab with Cl, CO and an adatom, a finer k-mesh than the energies' moved an energy of adsorption by up to 0.02 eV (0.9%), a wider cell (where the site was the same) by 0.010 eV (0.5%), and more held layers by 0.007 eV (0.4%), where the percentages are of those energies' mean size.", "method": "Plane-wave PAW DFT in our DFT code. rev-vdW-DF2 made the structures and vibrations, from starts that learned potentials proposed, and r²SCAN+rVV10, optB88-vdW and RPBE are single points on those structures. optB88-vdW is close kin to rev-vdW-DF2, so their agreement shows little. RPBE has no dispersion, so it binds large fragments too weakly, to the slab and to each other. A star marks what is adsorbed. Energies are electronic, with no zero-point energy unless they say so. PET-MAD ran with D3 dispersion. The slab is Mo99, with its lowest 45 atoms held, in a cell of 1.67 nm² by 30 Å, with a dipole correction. Its k-mesh is 2×2 shifted for structures and 2×2 shifted for energies, which are extrapolated from a Gaussian smearing of 0.2 eV. Each energy had a search for lower electronic states. rev-vdW-DF2's also tested for a magnet, and the other methods have spin only where it found one. In a bond or a structure the slab's atoms are marked (s) and the layer's (l), and z is from the slab's highest atom under the layer alone. Atoms count as bonded within 1.22 times the sum of their covalent radii plus 0.1 Å, and hollows of different stacking aren't told apart. Wavenumbers are with the slab held still, so by the reduced mass the stretch of a bond to one of its atoms is too low, by up to about half where that atom is much the lighter. The layer is held still too, so the stretch of a heavy atom's bond to one of its light atoms can be several times too low. The layer serves as the surface. Its atoms stay near their places in the lowest arrangement found in which all touch the slab, and none of the slab's moves by over about 1.8 Å. Each energy is taken against that layer alone. Whatever the equation names is added to the whole layer. Whether such a layer would form, or last at a process's temperature, isn't tested here. Each reactant and product is at its lowest found, in a cell of its own with the whole layer.", "the_layer_alone_in_rev-vdW-DF2": {"copies_by_their_bonds": {"Al to 6 Mo": 9}, "contacts_of_bonding_length_between_copies": {"Al–Al": 9}}, "search": "The learned potential PET-MAD began 18 scans and 40 guesses with the bonds half made, and refined the lowest. DFT tried 2 of its lowest paths, and a lower one may exist. Moves between sites are taken to be faster than the step.", "known_errors": ["Against 15 barriers of small molecules on Ru, Rh, Ir and NiAl, derived from measurements (three are those of functionals that match molecular beams, one of them RPBE), the mean absolute error was 0.41 eV (46% of the mean size) in rev-vdW-DF2, 0.50 (55%) in r²SCAN+rVV10, 0.35 (39%) in optB88-vdW and 0.16 (18%) in RPBE. On average rev-vdW-DF2 put the 7 from the gas 0.56 eV (77%) too low, the 5 splittings on the surface 0.29 eV (31%) too low and the 3 recombinations 0.28 eV (22%) too high. In rev-vdW-DF2, 29 differences between them of over 0.2 eV (0.87 on average) were 58% off, and 86% had the right sign. So rev-vdW-DF2 missed our pass mark (0.2 eV and 25%, with differences under 50% off and 85% right in sign). RPBE met it. Trends between faces are barely tested. No measured case had a halogen, a precursor or a large ligand, or was on Mo or a silicide.", "In all 26 whole reactions that were checked against tabulated enthalpies (of metal halides, carbonyls and RuO₄), all four methods put the way from the gaseous precursor to the film too far uphill, by a mean 1.6 to 1.9 eV a molecule (47% to 57% of the mean size). Their spread doesn't show this error, and how it's shared among the steps is unknown.", "That check is of clean faces. Among spectators only two values were checked, water's binding among O on Ru and CO's barrier to burning among O on Rh (with 0.44 of a layer, against the measured 0.5), and the mean absolute error was 0.18 eV (20% of the mean size) in rev-vdW-DF2, 0.33 (37%) in r²SCAN+rVV10, 0.18 (21%) in optB88-vdW and 0.27 (30%) in RPBE. These are too few for a pass.", "A lower arrangement may exist. A fragment that is no step's reactant has seldom had such a start.", "Of 161 random states and tops on covered faces, a search twice as long from another seed found one lower by over 0.1 eV for 29 (18%), by 1.12 eV at most, and only a higher one for 25. It found one for 1 of the 2 that had none.", "In 14 random cases with no spin in the narrower cells, VASP's r²SCAN+rVV10 gave the saddles' heights over their two ends within 0.008 eV of this program's on average (1.0% of their mean size), and 0.04 eV at worst."], "outcome": "The top is a saddle that was converged on DFT's forces, with a negative curvature along its mode. DFT relaxations from its two sides gave the structures before and after it. Those could stop at 0.05 eV/Å, so either may be a shelf and no true minimum.", "top_above_the_reactants_eV": {"covered": {"rev-vdW-DF2": 0.74, "r²SCAN+rVV10": 0.82, "optB88-vdW": 0.78, "RPBE": 0.64, "range": "0.18 eV, 24% of their mean size (0.08 eV without RPBE)"}}, "top_above_the_free_molecule_eV": {"covered": {"rev-vdW-DF2": -2.24, "r²SCAN+rVV10": -2.6, "optB88-vdW": -2.25, "RPBE": 1.6, "range": "4.20 eV, 193% of their mean size (0.36 eV without RPBE)", "signs": "differ, but only by RPBE's"}}, "rates": {"about": "By transition-state theory, at kT/h over the highest in free energy of the top and the two sides, with no tunnelling, diffusion or count of equivalent paths. Where two fragments meet, a constant is per site, and is to be multiplied by both coverages. The adsorbate's atoms vibrate harmonically on a rigid slab, with imaginary modes and those under 50 cm⁻¹ raised to that, which understates the entropy of what is loosely bound. They leave out the layer's own vibrations and the entropy of its arrangements. The products apart have no energy here, so no rise to them is counted.", "°C": [200, 300, 400], "forward": {"rev-vdW-DF2_zero_point_change_to_the_top_eV": -0.26, "rev-vdW-DF2_prefactor_over_the_top_at_300_°C_per_s": "6.9e+13", "log10_rate_constant_per_s": {"rev-vdW-DF2": [8.6, 9.6, 10.4], "r²SCAN+rVV10": [7.7, 8.9, 9.7], "optB88-vdW": [8.1, 9.2, 10.0], "RPBE": [9.6, 10.5, 11.1], "range": [1.9, 1.6, 1.4], "range_without_RPBE": [0.9, 0.7, 0.7]}}, "from_the_gas": {"about": "Of an ideal gas that is trapped at every collision, and then either leaves or takes this step, on 15 sites a nm².", "collisions_per_site_and_s_at_10_Pa": [4500.0, 4100.0, 3700.0], "log10_chance_per_collision": {"rev-vdW-DF2": [0.0, 0.0, 0.0], "r²SCAN+rVV10": [0.0, 0.0, 0.0], "optB88-vdW": [0.0, 0.0, 0.0], "RPBE": [-26.6, -23.9, -21.9], "range": [26.6, 23.9, 21.9], "range_without_RPBE": [0.0, 0.0, 0.0]}}}, "in_rev-vdW-DF2": {"apart": {"Mo((CH3)3CN)2(N(CH3)2)2*": "Mo to 2 Al and 3 Mo; N to 1 Al (×2); N to 1 Mo (×2)"}, "along_the_path": {"before": {"eV_against_the_top_on_the_structures_mesh": -0.57, "parting_C11–H12_Å": 1.11, "bonded": "Mo to 1 Al and 2 Mo; C to 1 Mo; N to 1 Mo (×2); N to 2 Al"}, "top": {"eV_against_the_top_on_the_structures_mesh": 0.0, "parting_C11–H12_Å": 1.55, "bonded": "Mo to 1 Al and 2 Mo; C to 1 Mo; H to 2 Mo; N to 1 Mo (×2); N to 2 Al"}, "after": {"eV_against_the_top_on_the_structures_mesh": -0.44, "parting_C11–H12_Å": 2.3, "bonded": "Mo to 1 Al and 2 Mo; C to 1 Mo; H to 3 Mo; N to 1 Mo (×2); N to 2 Al"}}, "at_the_top": {"bonds_to_the_slab_Å": {"Mo1–Al(l)": [2.66], "Mo1–Mo(s)": [2.99, 3.03], "C11–Mo(s)": [2.35], "H12–Mo(s)": [1.83, 2.09], "N15–Mo(s)": [2.06], "N29–Al(l)": [1.99, 2.0], "N43–Mo(s)": [2.19]}, "own_bonds_Å": {"C2–C6": 1.53, "C6–C7": 1.53, "C6–C11": 1.52, "Mo1–N15": 1.88, "C6–N15": 1.52, "C16–C20": 1.54, "C20–C21": 1.53, "C20–C25": 1.53, "Mo1–N29": 2.14, "C20–N29": 1.53, "Mo1–N34": 1.99, "C30–N34": 1.46, "N34–C35": 1.45, "Mo1–N43": 2.19, "C39–N43": 1.48, "N43–C44": 1.47}, "bader_charge_e": -2.19, "bader_charges_e": {"Mo1": 1.34, "C2": 0.02, "C6": 0.3, "C7": 0.02, "C11": -0.23, "N15": -1.08, "C16": 0.02, "C20": 0.32, "C21": 0.0, "C25": -0.01, "N29": -1.67, "C30": 0.32, "N34": -1.05, "C35": 0.34, "C39": 0.27, "N43": -1.09, "C44": 0.28}, "work_function_eV": {"the_layer_alone": 4.58, "with_it": 3.4}, "wavenumbers_cm-1": "964i 57 62 73 87 94 106 119 122 131 143 148 152 167 184 198 207 213 220 221 233 235 237 244 256 267 285 295 300 301 307 312 344 347 362 374 381 386 397 407 458 468 484 489 503 515 525 533 621 656 712 742 820 837 842 886 894 899 904 916 923 938 967 994 1000 1002 1014 1021 1047 1048 1049 1087 1095 1103 1108 1120 1136 1182 1191 1192 1196 1203 1217 1312 1331 1335 1350 1358 1360 1365 1381 1383 1384 1398 1403 1404 1412 1414 1417 1420 1422 1428 1432 1432 1436 1438 1440 1441 1448 1455 1463 1576 2765 2811 2828 2863 2873 2885 2892 2900 2906 2911 2922 2926 2928 2950 2954 2977 2983 2993 2996 2997 2998 3008 3018 3021 3024 3036 3045 3049 3057"}}, "notes": ["In RPBE the reactant lies above the free molecule at this structure, so barriers and rates from that state mean little there."], "doubts": ["Some of these results are doubtful; see the notes after them."], "notes_on_the_results": {"doubts": ["In rev-vdW-DF2 3 of 7 starts of Mo((CH3)3CN)2(N(CH3)2)2* on the clean face didn't stay as they were. The lowest of those became Mo((CH3)3CN)2(N(CH3)2)* + N(CH3)2*, 1.67 eV below the given state, which may be short-lived."]}, "run_times": ["a search for a fragment's layers with the learned potential PET-MAD (135 atoms): 2,510 s on 16 vCPUs (Intel Xeon).", "anneals by molecular dynamics, and relaxations with a learned potential, and not DFT (108 atoms): 92 s on one shared H100.", "relaxations with a learned potential, and not DFT (108 atoms): 2 s on one shared H100.", "rev-vdW-DF2 relaxation of a slab in our DFT code, 2 runs (108 atoms): 187 to 347 s each on 16 vCPUs (Intel Xeon).", "rev-vdW-DF2 single point on a slab in our DFT code, with a search for lower electronic states, 4 runs (108 to 155 atoms): 51 to 1,939 s each on 16 vCPUs (AMD EPYC, Intel Xeon).", "a search for a fragment's poses with the learned potential PET-MAD (155 atoms): 5,579 s on 16 vCPUs (Intel Xeon).", "a search for a step's saddles with the learned potential PET-MAD (155 atoms): 2,587 s on 16 vCPUs (Intel Xeon).", "rev-vdW-DF2 search for a saddle and its ends in our DFT code, with the learned potential PET-MAD choosing the steps (155 atoms): 2,292 s on 16 vCPUs (Intel Xeon).", "r²SCAN+rVV10 single point on a slab in our DFT code, with a search for lower electronic states, 2 runs (108 to 155 atoms): 274 to 491 s each on 16 vCPUs (AMD EPYC, Intel Xeon).", "optB88-vdW single point on a slab in our DFT code, with a search for lower electronic states, 2 runs (108 to 155 atoms): 129 to 291 s each on 16 vCPUs (AMD EPYC, Intel Xeon).", "RPBE single point on a slab in our DFT code, with a search for lower electronic states, 2 runs (108 to 155 atoms): 67 to 80 s each on 16 vCPUs (AMD EPYC).", "rev-vdW-DF2 force constants of an adsorbate by finite differences in our DFT code, 8 runs (155 atoms): 2,867 to 6,410 s each on 16 vCPUs (Intel Xeon)."]}